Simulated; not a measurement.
{"formula": "YTiIr", "space_group": "P4/nmm", "property": "relaxed structure and formation energy", "method": {"name": "r²SCAN", "program": "our DFT code", "known_error": "On alloys and other crystals with few anions or none in our tests, it missed measured formation enthalpies by 0.05 eV per atom and volumes by 1.5% on average. Its competing phases and elements may have used any of our builds. Put on one zero, their energies agreed within 0.13 meV per atom in nine of ten, but about one magnetic run in fifty ended in another state."}, "notes": ["A learned potential took the relaxation's first steps, and DFT finished it. No distortion of lower symmetry was looked for, except any that an order of spins or orbitals brings, so the crystal may be unstable against one.", "The values with spin–orbit coupling rest on a further run, with no atom moved. All the others leave it out. In our tests on six compounds, our DFT code and VASP differed by 0.01 eV per atom on average in the coupling's effect on the formation energy.", "The hull is built from a list of measured and predicted phases of these elements, in the same method. Most of those were relaxed by a learned potential and then loosely by DFT, which in a few left the potential's cell as it was.", "In our tests the cohesive energies of 22 transition metals missed by 0.4 eV per atom on average, and a compound carries its elements' errors in proportion.", "The states at the Fermi level are averaged over about 0.1 eV.", "The formation energy is relative to hcp Y (ferromagnetic in r²SCAN, unlike the real metal; the moments lower that metal by about 40 meV per Y atom), ω-Ti (lower in r²SCAN than its usual form) and fcc Ir."], "caution": "Some of these results are doubtful; see the notes after them.", "structure": {"origin_choice": 2, "cell": {"a": 4.361, "c": 6.602}, "sites": [["Y", "2c", 0.25, 0.25, 0.3577], ["Ti", "2a", 0.75, 0.25, 0], ["Ir", "2c", 0.25, 0.25, 0.7995]], "relaxed_in": "r²SCAN", "before_relaxation": {"source": "a calculated one from the Alexandria database", "space_group": "P4/nmm", "origin_choice": 2, "cell": {"a": 4.362, "c": 6.655}, "sites": [["Y", "2c", 0.25, 0.25, 0.3564], ["Ti", "2a", 0.75, 0.25, 0], ["Ir", "2c", 0.25, 0.25, 0.7975]]}}, "values": {"formation_energy_eV_per_atom": -0.777, "energy_above_hull_meV_per_atom": 34, "cohesive_energy_eV_per_atom": 6.09, "band_gap_eV": 0.0, "states_at_fermi_level_per_eV_per_atom": 1.31, "unenhanced_sommerfeld_coefficient_mJ_per_K2_per_mol_of_atoms": 3.09, "density_g_per_cm3": 8.7, "volume_Å3_per_atom": 20.92, "magnetic_order": "none", "formation_energy_with_spin_orbit_eV_per_atom": -0.787, "band_gap_with_spin_orbit_eV": 0.0, "states_at_fermi_level_with_spin_orbit_per_eV_per_atom": 1.16, "dimensions_of_bonding": 3, "is_polar": false, "nearest_neighbours_Å": {"Ti–Ir": 2.55, "Y–Ir": 2.92}, "neighbours": {"Y": "5 Ir (1 at 2.92 and 4 at 3.25 Å), 4 Ti at 3.21 Å and 4 Y at 3.61 Å", "Ti": "4 Ir at 2.55 Å, 4 Ti at 3.08 Å and 4 Y at 3.21 Å [distorted cuboctahedron]", "Ir": "4 Ti at 2.55 Å and 5 Y (1 at 2.92 and 4 at 3.25 Å)"}, "lowest_mixture_of_other_formulas": [{"formula": "Y7Ir3", "space_group": "Pnma", "share_of_atoms": 0.417, "formation_energy_eV_per_atom": -0.713, "structure_is_by_analogy": true}, {"formula": "Ti2Ir", "space_group": "I4/mmm", "share_of_atoms": 0.375, "formation_energy_eV_per_atom": -0.781, "structure_is_by_analogy": true}, {"formula": "YTi2Ir2", "space_group": "I4/mmm", "share_of_atoms": 0.208, "formation_energy_eV_per_atom": -0.903, "structure_is_from": "OQMD"}], "energy_above_that_mixture_meV_per_atom": 1}, "notes_on_the_results": {"notes": ["The crystal lies 34 meV per atom above another structure of this formula, one from our own calculations in space group Pnma. That structure has a formation energy of −0.811 eV per atom and 20.3 Å³ per atom, and is listed with 12 atoms in its primitive cell. On its own mesh of k-points, that structure's gap is zero in r²SCAN.", "No lower state came from starting with parallel or opposed spins. The first, coarse run had moments, which died in the relaxation.", "Spin–orbit coupling's change in the states at the Fermi level is so large that it may come from a sharp peak in the density of states, and is then unreliable."]}, "run_times": {"relaxation_and_ground_state": ["The learned potential PET-MAD, first guess at the structure, which DFT may not use (6 atoms): 13 s on 4 vCPUs (Intel Xeon).", "Our DFT code, r²SCAN single point, 15 runs: from 6 s (6 atoms, 72 k-points, spin-polarised) to 32 s (12 atoms, 128 k-points, spin-polarised, light settings) on 4 vCPUs (AMD EPYC), summing to 4.0 min.", "Our DFT code, r²SCAN single point (12 atoms, 128 k-points, spin-polarised, light settings): 13 s on 16 vCPUs (AMD EPYC).", "Our DFT code, r²SCAN relaxation, 2 runs (6 atoms, 294 k-points, spin-polarised, 6 steps): 14 s each on 16 vCPUs (AMD EPYC).", "Our DFT code, r²SCAN single point with band energies (6 atoms, 384 k-points, bands at 179 k-points): 10 s on 4 vCPUs (AMD EPYC).", "Our DFT code, r²SCAN single point with density of states (6 atoms, 245 k-points, 1,960-point k-mesh for the density of states): 10 s on 4 vCPUs (AMD EPYC).", "Our DFT code, r²SCAN+SOC single point with density of states (6 atoms, 245 k-points, 1,960-point k-mesh for the density of states): 20 s on 16 vCPUs (AMD EPYC).", "Together these used 34 vCPU-minutes."]}}